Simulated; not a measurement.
{"formula": "Cs2Hg3S4", "space_group": "Ibam", "property": "an insulator's optical gap, which is its quasiparticle gap less the exciton's binding", "method": {"name": "G₀W₀ with the Bethe–Salpeter equation, starting from the crystal as relaxed in r²SCAN+rVV10", "program": "dft", "as_run": ["Optical gap by G₀W₀ and the Bethe–Salpeter equation, in the DFT code, from r²SCAN's states on its structure from r²SCAN+rVV10. Spin–orbit coupling, phonons and the ions' screening are left out."], "by_quantity": ["optical gap: G₀W₀ and the Bethe–Salpeter equation, for the lowest exciton, which may be dark or indirect"], "in_general": "The lowest singlet exciton's binding energy is taken off G₀W₀'s gap from r²SCAN, which copper can make 1 eV too low. Spin–orbit coupling, phonons and the ions' screening are left out. The result missed 45 measured optical gaps above 3 eV by 0.4 eV on average, against HSE06's 0.8. It was 0.3 eV too high in d⁰ and f⁰ oxides under 5 eV, probably partly because our basis is incomplete, and averaged 0.3 too low above 5 eV. The DFT code calculates the quasiparticle levels and solves the equation. Our own scripts extrapolate both in k-points and basis, subtract the binding from the gap, and use the Wannier–Mott formula for an exciton that is too wide.", "caveats": ["No parameter was fitted to measurement, but r²SCAN is G₀W₀'s usual start here because it came nearest to measured gaps in tests, which may have included this crystal."]}, "notes": ["Optical gap by G₀W₀ and the Bethe–Salpeter equation, in the DFT code, from r²SCAN's states on its structure from r²SCAN+rVV10. Spin–orbit coupling, phonons and the ions' screening are left out."], "values": {"optical_gap_by_G₀W₀_and_the_Bethe–Salpeter_equation_in_eV": 3.09, "energy_of_the_lowest_direct_exciton_by_G₀W₀_and_the_Bethe–Salpeter_equation_in_eV": 3.09, "excess_of_the_least_direct_gap_over_the_band_gap_by_G₀W₀_before_the_exciton_in_eV": 0, "binding_energy_of_the_exciton_that_the_optical_gap_counts_in_eV": 0.21, "band_gap_by_G₀W₀_before_the_exciton_in_eV": 3.3, "is_found_to_have_a_dark_or_weak_lowest_exciton_with_no_bright_line_within_0.4_eV_(counted_as_no_if_its_brightness_isn't_calculated)": false}, "structure": {"cell": {"a": 6.252, "b": 11.627, "c": 14.379}, "sites": [["Cs", "8j", 0.2407, 0.3799, 0], ["Hg", "4a", 0, 0, 0.25], ["Hg", "8g", 0, 0.3431, 0.25], ["S", "16k", 0.2215, 0.1326, 0.1414]], "relaxed_in": "r²SCAN+rVV10", "starting_structure": "a measured one from the Crystallography Open Database"}, "notes_on_the_results": {"notes": ["Band gap by G₀W₀: 3.30 eV, direct, at Γ. Other k-points, in another valley or along a flat band, lie so near an edge in energy that whether the gap is direct is too close to tell. Taken at face value, the valence band is 0.01 eV lower at a point near k = (0.26, 0, 0.11) than at Γ. Here k is in the reciprocal axes of the conventional cell.", "On r²SCAN's bands, all moved by one shift, the equation binds the lowest singlet exciton by 0.22 eV below the least direct gap, with an electronic permittivity of 4.53 in the random-phase approximation, after numerical corrections to the 0.25 and 0.22 eV that meshes of 108 and 256 k-points give. On G₀W₀'s own levels, by a run on a coarse mesh, that becomes 0.21 eV.", "The lowest singlet is bright.", "Optical gap: 3.09 eV, with a numerical error of about 0.06 eV.", "Spin–orbit coupling changes r²SCAN's gap by under 0.02 eV, which isn't included."], "on_the_method": {"uncertainty_of_the_calculation": {"optical gap": "0.06 eV"}}}, "run_times": {"this_calculation": ["G₀W₀@r²SCAN quasiparticle energies with their ground state, 3 runs (18 atoms): from 62 s (4 k-points, 1,289 bands, 100 eV screening cutoff) to 2.4 min (3 k-points, 1,379 bands, 105 eV screening cutoff) on 4 vCPUs (AMD EPYC), summing to 4.5 min.", "G₀W₀@r²SCAN quasiparticle energies with their ground state, 2 runs (18 atoms): 30 s (16 k-points, 1,289 bands, 100 eV screening cutoff) and 2.3 min (3 k-points, 2,617 bands, 165 eV screening cutoff) on 16 vCPUs.", "G₀W₀@r²SCAN quasiparticle energies with their ground state (18 atoms, 3 k-points, 5,078 bands, 260 eV screening cutoff): 2.1 min on 60 vCPUs (AMD EPYC).", "r²SCAN+rVV10 single point with band energies (18 atoms, 24 k-points, bands at 4 k-points): 16 s on 4 vCPUs (AMD EPYC).", "r²SCAN single point, 2 runs (18 atoms): 14 s (24 k-points) and 23 s (80 k-points) on 4 vCPUs (AMD EPYC).", "r²SCAN single point with band energies, 4 runs (18 atoms): from 8 s (24 k-points, bands at 59 k-points) to 22 s (80 k-points, bands at 53 k-points) on 16 vCPUs, summing to 54 s.", "r²SCAN single point with band energies (18 atoms, 24 k-points, bands at 1 k-point): 9 s on 4 vCPUs (AMD EPYC).", "r²SCAN DFPT permittivity and Born charges with their ground state (18 atoms, 45 k-points, 96-point k-mesh for the field's response in a reduced basis): 6.5 min on 16 vCPUs (Intel Xeon).", "BSE@r²SCAN singlet and triplet excitons with their ground state and RPA screening, 3 runs (18 atoms, 13 valence and 6 conduction bands, 420 empty bands in the screening, 50 eV screening cutoff): from 51 s to 3.9 min (both of those: 12 k-points) on 16 vCPUs, summing to 7.2 min.", "BSE@r²SCAN singlet and triplet excitons with their ground state and RPA screening, 2 runs (18 atoms, 13 valence and 6 conduction bands, 420 empty bands in the screening, 50 eV screening cutoff): 14 min (108 k-points) and 1.7 h (256 k-points) on 60 vCPUs (AMD EPYC).", "BSE@r²SCAN singlet and triplet excitons with their ground state and RPA screening (18 atoms, 12 k-points, 66 valence and 47 conduction bands, 1,370 empty bands in the screening, 110 eV screening cutoff): 4.2 min on 32 vCPUs (AMD EPYC).", "BSE@G₀W₀@r²SCAN singlet exciton with its quasiparticle energies and ground state (18 atoms, 12 k-points, 13 valence and 6 conduction bands, 1,187 empty bands in the screening, 100 eV screening cutoff): 17 min on 16 vCPUs (AMD EPYC).", "r²SCAN+SOC single point with band energies (18 atoms, 24 k-points, with a search for the band edges over many further k-points): 27 s on 16 vCPUs (Intel Xeon).", "Together these used 130 vCPU-hours."]}}